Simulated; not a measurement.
{"formula": "Ca3Al2Ge2", "space_group": "Immm", "property": "Seebeck coefficient against doping and temperature", "of": {"carriers": "holes"}, "method": {"name": "Boltzmann equation at a constant relaxation time, on r²SCAN's bands with spin–orbit coupling", "program": "The DFT code and BoltzTraP2 26.3.1", "known_error": "In our tests on six undoped semimetals at 300 K, it had the wrong sign in four, and missed the measured coefficients by 9 to 177 μV/K. In later tests with the DFT code on ScAs and WSi₂, whose bands overlap by over 1 eV, it had the right signs, and missed their small coefficients by up to 7 μV/K. Our only test on a doped crystal whose bands overlap by over 0.1 eV in r²SCAN was Cu₃SbSe₄, which is really a semiconductor, and there it missed measured coefficients by up to 340 μV/K. Our checks add no k-points between the lines that a note describes, so a value can occasionally be off by several times what they show, above all where many bands cross near an edge, as in a supercell."}, "notes": ["Each mass is that of one parabolic band with as many holes and the same conductivity or Seebeck coefficient. Those are of the holes alone, and count the undoped crystal's own among them. The Seebeck mass is null where no such band was found.", "The values without an axis are for grains of all orientations side by side.", "While one sign of carrier conducts, the coefficient depends on how the relaxation time changes with energy, and not on its length. The second set of values has scattering in proportion to the density of states, which in doped crystals missed measurements by more, nearly always falling short, and sometimes had the wrong sign. Among undoped semimetals it had the measured sign in CoSi, NbP, NbAs, TaAs and ScAs, but on r²SCAN's bands not in Fe₂VAl.", "Doping only moves the Fermi level in the static crystal's bands, which is crude at 10²¹ per cm³. Phonon drag and polarons are left out, and whether the crystal can be so doped or so heated isn't calculated."], "caution": "Some of these results are doubtful; see the notes after them.", "structure": {"cell": {"a": 4.107, "b": 4.568, "c": 18.511}, "sites": [["Ca", "2a", 0, 0, 0], ["Ca", "4j", 0.5, 0, 0.1858], ["Al", "4i", 0, 0, 0.4319], ["Ge", "4j", 0.5, 0, 0.3544]], "relaxed_in": "r²SCAN", "starting_structure": "a calculated one from the Materials Project"}, "values": {"net_doping_per_cm3": [1e+18, 1e+19, 1e+20, 1e+21], "seebeck_coefficient_microvolt_per_K": {"300 K": [0, 0, -1, -4], "600 K": [-2, -2, -2, -7], "900 K": [-4, -4, -4, -8]}, "seebeck_coefficient_with_scattering_by_density_of_states_microvolt_per_K": {"300 K": [-9, -9, -10, -15], "600 K": [-12, -12, -13, -12], "900 K": [-10, -10, -10, -10]}, "seebeck_coefficient_by_axis_microvolt_per_K": {"a": {"300 K": [-5, -5, -5, -13], "600 K": [-11, -11, -12, -21], "900 K": [-17, -17, -18, -27]}, "b": {"300 K": [4, 4, 4, 5], "600 K": [9, 9, 9, 7], "900 K": [12, 12, 11, 9]}, "c": {"300 K": [-4, -4, -5, -14], "600 K": [-12, -12, -13, -27], "900 K": [-26, -26, -26, -32]}}, "conductivity_over_relaxation_time_1e18_per_ohm_m_s": {"300 K": [140, 140, 140, 140], "600 K": [140, 140, 140, 130], "900 K": [140, 140, 140, 130]}, "conductivity_over_relaxation_time_by_axis_1e18_per_ohm_m_s": {"a": {"300 K": [200, 200, 200, 180], "600 K": [200, 200, 200, 180], "900 K": [200, 200, 190, 180]}, "b": {"300 K": [200, 200, 200, 210], "600 K": [200, 200, 200, 210], "900 K": [200, 200, 200, 210]}, "c": {"300 K": [18, 18, 18, 16], "600 K": [18, 18, 17, 16], "900 K": [17, 17, 17, 15]}}, "undoped_seebeck_coefficient_microvolt_per_K": {"300 K": 0, "600 K": -2, "900 K": -4}, "undoped_seebeck_coefficient_with_scattering_by_density_of_states_microvolt_per_K": {"300 K": -9, "600 K": -12, "900 K": -10}, "undoped_seebeck_coefficient_by_axis_microvolt_per_K": {"a": {"300 K": -5, "600 K": -11, "900 K": -17}, "b": {"300 K": 4, "600 K": 9, "900 K": 12}, "c": {"300 K": -4, "600 K": -12, "900 K": -26}}, "undoped_conductivity_over_relaxation_time_1e18_per_ohm_m_s": {"300 K": 140, "600 K": 140, "900 K": 140}, "undoped_conductivity_over_relaxation_time_by_axis_1e18_per_ohm_m_s": {"a": {"300 K": 200, "600 K": 200, "900 K": 200}, "b": {"300 K": 200, "600 K": 200, "900 K": 200}, "c": {"300 K": 18, "600 K": 18, "900 K": 17}}, "undoped_carriers_of_each_sign_per_cm3": {"300 K": 2.9e+21, "600 K": 2.9e+21, "900 K": 2.9e+21}, "fermi_level_below_the_valence_band_top_eV": {"300 K": [0.73, 0.73, 0.74, 0.82], "600 K": [0.72, 0.72, 0.73, 0.82], "900 K": [0.72, 0.72, 0.73, 0.82]}, "conductivity_mass_in_electron_masses": {"300 K": [1.0, 1.0, 1.0, 1.1], "600 K": [1.0, 1.0, 1.0, 1.1], "900 K": [1.0, 1.0, 1.1, 1.1]}, "seebeck_mass_in_electron_masses": {"300 K": [null, null, null, null], "600 K": [0.23, 0.23, 0.23, 0.19], "900 K": [0.22, 0.22, 0.22, 0.19]}, "overlap_of_these_bands_eV": 1.52}, "ground_state": {"method": "r²SCAN", "program": "dft", "energy_above_hull_meV_per_atom": 0, "magnetic_order": "none"}, "notes_on_the_results": {"notes": ["The undoped crystal's own electrons and holes change the coefficient by 10 μV/K or more up to 10²¹ per cm³ at 300 K, up to 10²¹ at 600 K and up to 10²¹ at 900 K, and the second set's often at heavier doping and lower temperature too. Those values, of which some even have their sign reversed, hang on the overlap, and on giving electrons and holes the same relaxation time. r²SCAN can close a real gap. HSE06 gives these bands no gap.", "The bands have an overlap of 1.52 eV, against an overlap of 1.50 eV without spin–orbit coupling. A narrow gap or an overlap can change much with the method, and these results with it.", "Within 0.3 eV of their top, the valence bands have maxima at a point near k = (0.15, 0.07, 0.01) (4 valleys). Here k is in the reciprocal axes of the conventional cell. Valleys with a barrier of under 15 meV between them count as one. Where two bands cross, the interpolation can make the crossing look like a valley.", "The sums count the calculated bands' states within 1.2 eV of the band edges, with BoltzTraP2's limit on the Fermi function's argument (fd._FD_XMAX) set to 60. For the second set, our script finds the mean squared velocity at each energy in bins of 0.005 meV, on up to eight randomly shifted k-meshes.", "BoltzTraP2 interpolated the bands from 2,184 k-points that symmetry leaves distinct, and misses further points in and around the overlap by about 1 meV. The crystal's lattice planes lie up to 9.3 Å apart, so each k-point near a band edge was put on a line of 12 across the zone, at right angles to those planes. As a check, the sums were repeated with lines of half as many, and with a Fourier series that is smoother from one line to the next, and on a coarser mesh of the interpolated bands, each time with other random shifts. That changes the given tables of Seebeck coefficients and conductivities by 2% or less, with a coefficient's size taken as at least 86 μV/K and at most 500.", "If the real crystal has a gap, even HSE06 may leave it too narrow or closed, since the structure was relaxed without one, which can move the bonds that set it.", "The undoped values hang on the overlap, and the coefficient above all on the assumption that electrons and holes have the same relaxation time.", "No doping that was calculated gives the coefficient the carriers' own sign, so they have no power factor."]}, "run_times": {"this_property": ["r²SCAN+SOC single point with band energies, 4 runs (7 atoms, 320 k-points): from 17 s (bands at 50 k-points) to 47 s (bands at 269 k-points) on 16 vCPUs (AMD EPYC), summing to 2.0 min.", "r²SCAN+SOC single point with band energies, 6 runs (7 atoms, 320 k-points): from 3.2 min to 4.7 min (both of those: bands at 226 k-points) on 4 vCPUs (Intel Xeon), summing to 24 min.", "BoltzTraP2, band interpolation and Boltzmann transport, 4 runs (7 atoms, 10 bands): from 67 s to 2.9 min (both of those: 2,184 irreducible k-points) on 4 vCPUs (AMD EPYC), summing to 8.7 min.", "BoltzTraP2, band interpolation and search for valleys (7 atoms, 10 bands, 835 irreducible k-points): 27 s on 4 vCPUs (Intel Xeon).", "Together these used 2.8 vCPU-hours."]}}